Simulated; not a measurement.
{"formula": "Ba4SrAu4", "space_group": "C2/m", "property": "optical response and colour of a metal", "method": {"name": "r²SCAN", "program": "dft", "known_error": "In our tests on 21 metals, its reflectance near 633 nm missed the measured one by 4 percentage points in the median, but by 19 to 28 in copper, TiN and AuAl₂, and in an earlier test by 38 in VN."}, "notes": ["The spectrum is that of independent particles, without local fields or spin–orbit coupling. The free electrons' damping isn't calculated, but taken as 0.1 eV. The transitions between bands are smeared by 0.1 eV, and their lifetimes, which would smooth peaks and dips, are left out.", "A reflectance is a flat surface's at normal incidence, and the colour is that of its mirror reflection in daylight. They and ε are means over polarisations. The film is free-standing and has that mean ε, and the sunlight is AM1.5G. The sphere is far smaller than the wavelength, and a value for a range is a mean over photon energy.", "r²SCAN puts the filled d bands of Au too high, so any transitions from them begin too low, in a true metal by some tenths of an eV.", "The lowest plasmon is taken as the first energy at which ε₁ rises through zero with an ε₂ under 2, or under 5 if that zero is sharp. The strongest peak of energy loss can lie far higher."], "structure": {"cell": {"a": 15.488, "b": 4.685, "c": 11.437, "beta": 119.89}, "sites": [["Ba", "4i", 0.2013, 0, 0.8094], ["Ba", "4i", 0.3917, 0, 0.6078], ["Sr", "2a", 0, 0, 0], ["Au", "4i", 0.2024, 0, 0.2935], ["Au", "4i", 0.4066, 0, 0.0989]], "relaxed_in": "r²SCAN", "starting_structure": "a calculated one from the Alexandria database"}, "values": {"unscreened_plasma_energy_of_free_electrons_eV": 2.53, "least_unscreened_plasma_energy_over_polarisations_eV": 2.41, "polarisation_of_plasmon_and_onset": "none, as they are those of the mean ε", "lowest_plasmon_eV": 3.1, "interband_onset_eV": null, "width_of_clear_window_above_plasmon_eV": 0.48, "reflectance_percent": {"450 nm": 72, "550 nm": 72, "633 nm": 67, "650 nm": 67}, "permittivity_at_633_nm": {"ε1": -9.3, "ε2": 9.1}, "interband_ε2": {"0.5 eV": 48, "0.75 eV": 29, "1 eV": 26, "1.25 eV": 22, "1.5 eV": 17, "2 eV": 8.2, "3 eV": 0.63, "5 eV": 6.1}, "plasmonic_quality_−ε1/ε2_at_633_nm": 1.0, "colour_CIELAB": {"L*": 88, "a*": -5, "b*": 2, "C*": 5}, "sunlight_absorbed_by_an_opaque_piece_percent": 37, "daylight_through_a_10_nm_film_percent": 56, "width_of_hyperbolic_range_eV": 0.0, "absorption_of_a_small_sphere_in_water_um2_per_um3": {"400 to 700 nm": 62, "700 to 1350 nm": 7.3}, "mean_interband_ε2_from_800_to_2500_nm": 26}, "ground_state": {"method": "r²SCAN", "program": "dft", "energy_above_hull_meV_per_atom": 36, "magnetic_order": "none"}, "notes_on_the_results": {"notes": ["The free electrons' plasma energy is 2.53 eV (2.6 nearly perpendicular to the ab plane, 2.6 along b and 2.4 at 9° from a). With the transitions between bands, the lowest plasmon lies at 3.10 eV, where the mean ε₁ rises through zero and ε₂, with the free electrons' part, is 0.63.", "Up to 8 eV, the mean ε₂ of the transitions between bands has a local peak of 6.1 at 5.0 eV. It is already over 1 at 0.3 eV, the lowest energy that is looked at, so no onset is given. But it falls under 1 higher up. Counting only energies below 5 eV, it stays there longest from 2.68 eV, and that stretch ends at 3.58 eV. It stays under 1 from the plasmon up to 3.58 eV, which is a clear window of 0.48 eV.", "At 633 nm, depending on the polarisation, the reflectance runs from 66 to 69%, a contrast of 3 points.", "Between 0.5 and 5 eV, a small sphere of it in water absorbs with its most prominent peak at 2.64 eV, where its cross-section for each volume is 239 μm² per μm³ and ε is −3.5 + 1.1i for the polarisation that absorbs most. The sphere's plasmon needs ε₁ near −3.5 and a small ε₂.", "From 5.10 eV to 5.54 eV, ε₁ is negative for one polarisation and positive for another, and that is the widest of several such stretches. But to count as hyperbolic it has to be larger in size than ε₂ in both, and no such range is 0.05 eV wide. Within that stretch it comes nearest at 5.17 eV, where ε is −0.41 + 5.3i along b and 0.50 + 6.0i at 29° from a."]}, "run_times": {"this_property": ["r²SCAN single point with independent-particle optics (9 atoms, 200 k-points, 100-point k-mesh for the optics, 183 bands, k·p interpolation between the k-points): 39 s on 16 vCPUs (AMD EPYC)."]}}